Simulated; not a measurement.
{"formula": "FeTe2", "space_group": "Pnnm", "property": "an insulator's band gap by Slater's half-occupation idea, a semilocal stand-in for GW", "method": {"name": "the DFT-1/2 method, starting from the crystal as relaxed in r²SCAN", "program": "VASP 6.6.1; Quantum ESPRESSO 7.5 for the free atoms' tabulated potentials", "run_in": "PBEsol-1/2", "in_general": "Ferreira, Marques and Teles's method (2008) adds to PBEsol the change in an atom's potential on losing half an electron, cut off to give the widest gap. It is self-consistent, without spin–orbit coupling. Against Tran and Blaha's measured gaps (2017), ours average 0.3 eV too wide for 32 semiconductors (at worst 1.0), and too narrow for five wide-gap oxides (0.5), seven wide-gap halides (1.0), and copper(I) oxide and halides (0.9). Quantum ESPRESSO's atomic code gives that change in the potential, and VASP the levels. Our own scripts trim the change, add it to the PAW data, choose the shells and radii, and find the band edges.", "caveats": ["Its base functional and its rule for d shells were kept here partly because the alternatives overshot measured gaps further, and this crystal may have been among those compared."]}, "caution": "Some of these results are doubtful; see the notes after them.", "values": {"band_gap_in_PBEsol-1/2_in_eV": 0.15, "excess_of_the_least_direct_gap_over_the_band_gap_in_PBEsol-1/2_in_eV": 0.56}, "structure": {"cell": {"a": 5.246, "b": 6.246, "c": 3.88}, "sites": [["Fe", "2a", 0, 0, 0], ["Te", "4g", 0.2241, 0.363, 0]], "relaxed_in": "r²SCAN", "starting_structure": "a calculated one from the Materials Project"}, "notes_on_the_results": {"notes": ["Band gap in PBEsol-1/2, by VASP, on the structure that r²SCAN gave: 0.15 eV, indirect, from a point near k = (0.33, 0, 0) to the zone-boundary point k = (0, 0.5, 0.5). The least direct gap is 0.71 eV, at a point near k = (0.01, 0.43, 0.38). Here k is in the reciprocal axes of the conventional cell.", "In plain PBEsol, the valence top's projection on the atoms' orbitals is 54% Te p, 34% Fe d and 10% Fe p. A quarter of an electron was taken from Te 5p, since its atoms are bonded to corrected atoms and share the hole with them.", "The radii were scanned on a coarser k-mesh, where plain PBEsol gives no gap. With Te 5p's potential cut off at 1.60, 1.88 and 2.19 Å, the gap is 0.11, 0.15 and 0.11 eV, against 0.00 without it, so 1.87 Å was taken, at the peak of a curve through those. With Fe 3d's potential cut off at 0.48, 0.56 and 0.66 Å, the gap is 0.08, 0.05 and 0.00 eV, against 0.15 without it, so it was left out.", "With the correction, the projection is 48% Fe d and 43% Te p at the valence top, and 91% Fe d at the conduction bottom. Both edges have much Fe d in them. The correction lowers all of a shell's orbitals alike, so the method is unreliable for such a gap.", "Band gap in r²SCAN itself, by our DFT code in the ground state: 0.43 eV, indirect, from a point near k = (0.29, 0, 0) to the zone-boundary point k = (0, 0.5, 0.5)."], "on_the_method": {"caveats": ["With the correction, the projection is 48% Fe d and 43% Te p at the valence top, and 91% Fe d at the conduction bottom. Both edges have much Fe d in them. The correction lowers all of a shell's orbitals alike, so the method is unreliable for such a gap."]}}, "run_times": {"this_calculation": ["VASP, PBEsol-1/2 ground state and band-edge search, with the coarser runs that choose the correction (6 atoms, 144 k-points): 4.8 min on 16 vCPUs (Intel Xeon)."]}}